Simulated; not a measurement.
{"formula": "La4GaCBi", "space_group": "Cmcm", "property": "orbital make-up of the electronic states", "method": {"name": "r²SCAN, with Löwdin's projections of the states", "program": "our DFT code", "known_error": "In our tests on 61 crystals, our DFT code and VASP agreed within 0.05 eV on a centre and 1 point on a share nine times in ten, but another choice of orbitals often changes a share by 10 to 60% of itself, and typically moves a centre by 0.1 eV, or by 0.3 for an early metal's d and 0.7 for a metal's p."}, "notes": ["Our DFT code projects the states on free atoms' orbitals, made orthogonal by Löwdin's method, and our own script averages over energy, so counts and shares are approximate.", "A shell's centre is the mean energy of the middle 80% of its filled states, over all its element's atoms, and its marks are the means around their 10% and 90% points. Its count includes its share of the bonds, so a formally empty shell has one too.", "Energies are from the Fermi level, and states are counted down to −12 eV, or −17 for La 5d, Ga 4s, Ga 4p, C 2p, Bi 6s and Bi 6p. A shell may have gaps between its marks, so its centre is a mean and needn't be a level. Weight in a distant band can pull a mark far out, and the centre too.", "Densities of states are of both spins, and are converged to about 5%, except beside narrow peaks and in dips. Those at the Fermi level are averaged over about 0.1 eV, so beside a steep edge they take in its tail.", "The rest of the states lies in shells that aren't named, such as most elements' outer s, or in no orbital, as between the atoms. Most metals' empty p shells aren't projected on, so their neighbours' counts and shares take in part of that weight.", "The d shell of La is wide enough to take in part of the neighbours' states, so its weight in the filled states and at the Fermi level can be too high.", "The f shell of La is empty in the free atom, so its count is mixed in from other states, and its weight in the filled states and at the Fermi level depends much on the projection.", "These states are calculated without spin–orbit coupling, which would split Bi 6p."], "structure": {"cell": {"a": 7.117, "b": 17.078, "c": 7.132}, "sites": [["La", "4c", 0, 0.066, 0.25], ["La", "4c", 0, 0.4126, 0.25], ["La", "8d", 0.25, 0.25, 0], ["Ga", "4c", 0, 0.8838, 0.25], ["C", "4c", 0, 0.2727, 0.25], ["Bi", "4c", 0, 0.6093, 0.25]], "relaxed_in": "r²SCAN", "starting_structure": "a calculated one from the Alexandria database"}, "values": {"filled_shells": {"La 5d": {"electrons_per_atom": 1.9, "centre_eV": null, "lower_mark_eV": null, "upper_mark_eV": -0.5}, "La 4f": {"electrons_per_atom": 0.2, "centre_eV": -1.39, "lower_mark_eV": -4.3, "upper_mark_eV": -0.4}, "Ga 4s": {"electrons_per_atom": 1.3, "centre_eV": -5.51, "lower_mark_eV": -5.8, "upper_mark_eV": -5.0}, "Ga 4p": {"electrons_per_atom": 2.4, "centre_eV": -0.9, "lower_mark_eV": -1.9, "upper_mark_eV": -0.3}, "C 2p": {"electrons_per_atom": 3.1, "centre_eV": -1.9, "lower_mark_eV": -3.0, "upper_mark_eV": -0.7}, "Bi 6s": {"electrons_per_atom": 1.6, "centre_eV": -10.8, "lower_mark_eV": -11.0, "upper_mark_eV": -10.7}, "Bi 6p": {"electrons_per_atom": 3.8, "centre_eV": -2.35, "lower_mark_eV": -3.1, "upper_mark_eV": -1.4}}, "states_at_the_fermi_level_per_eV_per_atom": 0.27, "mean_states_per_eV_per_atom_in_ranges_from_the_fermi_level": {"−1.5 to 0 eV": 0.77, "−0.3 to 0 eV": 0.32, "0 to 0.3 eV": 0.33, "0 to 1.5 eV": 1.75}, "shares_at_the_fermi_level_percent": {"La 5d": 47, "Ga 4p": 31, "La 4f": 9, "C 2p": 3, "Bi 6p": 2, "Ga 4s": 1, "the rest": 7}, "states_at_the_fermi_level_per_eV_per_atom_of_its_element": {"La 5d": 0.22, "La 4f": 0.042, "Ga 4s": 0.019, "Ga 4p": 0.59, "C 2p": 0.059, "Bi 6s": 0.006, "Bi 6p": 0.037}}, "ground_state": {"method": "r²SCAN", "program": "our DFT code", "energy_above_hull_meV_per_atom": 50, "magnetic_order": "none"}, "notes_on_the_results": {"notes": ["Part of La 5d lies far down, among the s bands, which pull its lower mark down to −6.8 eV, and can pull its centre too, which comes out at −1.98 eV, so neither is given as a value.", "Within 1.5 eV of the Fermi level the density of states, per eV and atom and averaged over about 0.1 eV, is highest (5.92) at +1.40 eV. Within 1.5 eV of the Fermi level it is lowest (0.25) at +0.05 eV."]}, "run_times": {"this_property": ["Our DFT code, r²SCAN single point with density of states (14 atoms, 180 k-points, 900-point k-mesh for the density of states): 59 s on 16 vCPUs (AMD EPYC)."]}}